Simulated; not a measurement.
{"formula": "MnNbTe5", "space_group": "P2_1/m", "property": "electric field gradients and quadrupole couplings", "method": {"name": "r²SCAN+rVV10", "program": "dft", "known_error": "In our tests on 74 crystals, none a known magnet or with a U, 83 quadrupole couplings lay typically 10% from the measured ones, but small ones can be far off, and in four salts with nearly degenerate d orbitals Fe's Mössbauer splittings were mostly 1.6 to 3 times too large."}, "notes": ["The gradients are for atoms at rest. Vzz is the tensor's principal value of largest size. A coupling is the size of eQVzz/h, for the isotope's tabulated quadrupole moment Q (Stone, IAEA, INDC(NDS)-0833, 2021). A site's number counts its element's sites in the structure's order.", "Spin–orbit coupling is left out, which can move the gradients at and beside Te. In our tests it moved some heavy elements' by next to nothing, and Bi's in Bi₂Se₃ by over half.", "The gradients are those of the magnetic state, whose order, uneven filling of the orbitals or slight distortion can give a site a gradient or an asymmetry that the structure's symmetry forbids. Where it makes a site's atoms differ, the largest is given. An NQR line leaves out the hyperfine field of that order, which would split it.", "The remaining notes are on the crystal's structure and ground state.", "A non-collinear magnetic order, of which none was calculated, may be lower.", "r²SCAN+rVV10 can give a metal moments that are too large, or that the real one lacks, and can choose the wrong order."], "caution": "Some of these results are doubtful; see the notes after them.", "structure": {"cell": {"a": 9.959, "b": 3.767, "c": 11.434, "beta": 114.51}, "sites": [["Mn", "2e", 0.0702, 0.25, 0.3907], ["Nb", "2e", 0.7668, 0.25, 0.8757], ["Te", "2e", 0.0204, 0.25, 0.1294], ["Te", "2e", 0.1416, 0.25, 0.6541], ["Te", "2e", 0.3266, 0.25, 0.9813], ["Te", "2e", 0.4642, 0.25, 0.2503], ["Te", "2e", 0.7264, 0.25, 0.6009]], "relaxed_in": "r²SCAN+rVV10", "starting_structure": "a guess, made by putting other elements into another crystal's structure, and relaxing or resizing it with learned potentials"}, "values": {"sites": {"Mn": {"Vzz_1e21_V_per_m2": -1.34, "asymmetry": 0.46, "isotope": "55Mn", "quadrupole_coupling_size_MHz": 10.7, "highest_NQR_line_MHz": 3.1}, "Nb": {"Vzz_1e21_V_per_m2": -3.02, "asymmetry": 0.82, "Vzz_axis": "at 41° to its shortest bond (to Te)", "isotope": "93Nb", "quadrupole_coupling_size_MHz": 23.4, "highest_NQR_line_MHz": 3.67}, "Te1": {"Vzz_1e21_V_per_m2": -10.7, "asymmetry": 0.44}, "Te2": {"Vzz_1e21_V_per_m2": -5.32, "asymmetry": 0.25}, "Te3": {"Vzz_1e21_V_per_m2": 45.5, "asymmetry": 0.13}, "Te4": {"Vzz_1e21_V_per_m2": 36.5, "asymmetry": 0.15}, "Te5": {"Vzz_1e21_V_per_m2": 12.8, "asymmetry": 0.86}}}, "ground_state": {"method": "r²SCAN+rVV10", "program": "dft", "energy_above_hull_meV_per_atom": 12, "magnetic_order": "ferromagnetic", "kind_of_order_is_decided_in_this_method": false}, "notes_on_the_results": {"notes": ["By Löwdin's projections, Nb's d orbitals hold 4.30 electrons, and dxy + dx²−y² − (dxz + dyz)/2 − dz² is −0.09, with z along the axis of Vzz. These counts move charge from anions to cations, so they compare only between sites with like neighbours, and to about 0.03 electron. A positive imbalance makes Vzz more positive, but uneven p orbitals, which aren't counted, often outweigh it.", "At Mn, Te1, Te2, Te3, Te4 and Te5, a coarser mesh of k-points may change the gradient by up to a quarter, or by 0.04 × 10²¹ V/m² where it is small.", "Where the asymmetry is near 1, Vzz's sign and axis say little.", "The remaining notes are on the crystal's structure and ground state.", "The magnetic order is undecided, since the lowest states are too close to rank with confidence."]}, "run_times": {"this_property": ["r²SCAN+rVV10 single point with electric field gradients, 2 runs (14 atoms, spin-polarised): 3.1 min (264 k-points) and 4.9 min (486 k-points) on 16 vCPUs (Intel Xeon).", "r²SCAN+rVV10 single point (14 atoms, 280 k-points, spin-polarised): 3.4 min on 16 vCPUs (Intel Xeon).", "Together these used 3.0 vCPU-hours."]}}